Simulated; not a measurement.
{"formula": "Zn2As2O7", "space_group": "C2/c", "property": "effective masses", "method": {"name": "r²SCAN without spin–orbit coupling or phonons, as the bare bands' conductivity masses, averaged over each edge's carriers at 300 K", "program": "The DFT code and BoltzTraP2 26.3.1", "known_error": "In our tests against HSE06 with spin–orbit coupling, r²SCAN's mean masses were 8% off for the electrons of 12 semiconductors and 13% off for the holes of nine, which were mostly too light."}, "notes": ["A carrier's mass is the harmonic mean over directions.", "The distance to the next band is the least at one k-point, among the states within 0.1 eV of the edge.", "Coordinates of k are in the reciprocal axes of the conventional cell.", "The remaining notes are on the crystal's structure and ground state.", "The gap in r²SCAN is typically 20 to 30% too narrow, by our tests."], "values": {"electron_mass_mₑ": 0.34, "electron_masses_by_direction_mₑ": {"at 17° from [10−1]": 0.32, "along b": 0.34, "at 22° from [101]": 0.35}, "electron_density_of_states_mass_mₑ": 0.33, "effective_density_of_conduction_states_at_300_K_per_cm3": 4.8e+18, "conduction_bottom_at": "Γ", "distance_to_the_next_conduction_band_eV": 2.01, "hole_mass_mₑ": 1.9, "hole_masses_by_direction_mₑ": {"along b": 1.1, "at 4° from [10−1]": 1.7, "at 28° from the normal to the ab plane": 20}, "hole_density_of_states_mass_mₑ": 3.2, "effective_density_of_valence_states_at_300_K_per_cm3": 1.5e+20, "valence_top_at": "zone-boundary point k = (1, 0, 0)", "distance_to_the_next_valence_band_eV": 0.0}, "structure": {"cell": {"a": 20.171, "b": 8.422, "c": 9.659, "beta": 100.04}, "sites": [["Zn", "8f", 0.0158, 0.1853, 0.0377], ["Zn", "8f", 0.164, 0.3152, 0.1651], ["Zn", "8f", 0.1845, 0.3136, 0.7078], ["As", "8f", 0.0684, 0.4832, 0.8679], ["As", "8f", 0.0984, 0.0017, 0.3135], ["As", "8f", 0.2408, 0.0186, 0.539], ["O", "4e", 0, 0.5942, 0.25], ["O", "8f", 0.0315, 0.0123, 0.8956], ["O", "8f", 0.0517, 0.3473, 0.4411], ["O", "8f", 0.0861, 0.3337, 0.984], ["O", "8f", 0.0925, 0.1597, 0.2056], ["O", "8f", 0.1159, 0.1611, 0.7331], ["O", "8f", 0.1306, 0.4986, 0.7728], ["O", "8f", 0.1603, 0.0617, 0.4535], ["O", "8f", 0.2071, 0.4916, 0.5785], ["O", "8f", 0.2372, 0.1544, 0.1243], ["O", "8f", 0.2443, 0.3263, 0.3517]], "relaxed_in": "r²SCAN", "starting_structure": "a measured one from the Crystallography Open Database"}, "ground_state": {"method": "r²SCAN", "program": "dft", "energy_above_hull_meV_per_atom": 0, "magnetic_order": "none"}, "run_times": {"this_property": ["r²SCAN single point with band energies, 7 runs (66 atoms, 15 k-points): from 10 s (bands at 1 k-point) to 4.2 min (bands at 320 k-points) on 16 vCPUs (AMD EPYC), summing to 15 min.", "BoltzTraP2, band interpolation and Boltzmann transport (66 atoms, 11 bands, 542 irreducible k-points): 12 s on 4 vCPUs (AMD EPYC).", "Together these used 3.9 vCPU-hours."]}}